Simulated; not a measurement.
{"formula": "Mg6MnVO8", "space_group": "P4/mmm", "property": "Bader charges", "method": {"name": "r²SCAN+U (U = 1.7 eV on Mn and 1 eV on V), with Bader's analysis of the density", "program": "our DFT code", "known_error": "In our tests on over 100 crystals, our DFT code's and VASP's mean charges of an element differed by 0.01 e in the median, and by about 0.3 e at most, in perchlorates, where our DFT code's match a calculation with all the electrons."}, "notes": ["Sites are numbered by element in the order of the structure's list, and are given only where an element's atoms differ by 0.05 e or more.", "A Bader charge is not an oxidation state: in a salt it's usually smaller, and in an alloy it also counts how the atoms share the space.", "Our own script averages the atoms' charges, and gives any maximum of the density on a bond between two like atoms of a non-metal or metalloid to those atoms.", "The remaining notes are on the crystal's structure and ground state.", "In our tests on oxides, the gap in r²SCAN with a U missed measured ones by 0.5 eV on average, and was about as often too wide as too narrow.", "r²SCAN+U can choose the wrong magnetic order, or give one to a crystal that really has none."], "caution": "The crystal's structure or ground state is in some doubt; see the notes after the results.", "values": {"mean_charges_e": {"Mg": 1.75, "Mn": 1.46, "V": 1.47, "O": -1.68}, "charges_of_unlike_sites_e": {"O1": -1.56, "O2": -1.74, "O3": -1.7, "O4": -1.7}, "mean_basin_volumes_Å3": {"Mg": 4.5, "Mn": 8.9, "V": 9.3, "O": 13.6}}, "structure": {"cell": {"a": 4.258, "c": 8.52}, "sites": [["Mg", "1a", 0, 0, 0], ["Mg", "1c", 0.5, 0.5, 0], ["Mg", "4i", 0, 0.5, 0.2468], ["Mn", "1b", 0, 0, 0.5], ["V", "1d", 0.5, 0.5, 0.5], ["O", "2e", 0, 0.5, 0.5], ["O", "2f", 0, 0.5, 0], ["O", "2g", 0, 0, 0.242], ["O", "2h", 0.5, 0.5, 0.2456]], "relaxed_in": "r²SCAN+U (U = 1.7 eV on Mn and 1 eV on V)", "starting_structure": "a calculated one from the Materials Project"}, "ground_state": {"method": "r²SCAN+U", "program": "our DFT code", "energy_above_hull_meV_per_atom": 36, "magnetic_order": "antiferromagnetic", "kind_of_order_is_decided_in_this_method": false}, "notes_on_the_results": {"notes": ["The remaining notes are on the crystal's structure and ground state.", "The lowest calculated mixture of competing phases rests on the fitted energy of Mn, with which that metal's compounds are usually off by 0.1 eV for each of its atoms, and seldom by over 0.3. Alloys and other metal-rich compounds of Mn are left out in r²SCAN+U, and one of them might lower the mixture.", "The magnetic order is undecided, since the lowest states are too close to rank with confidence.", "In rougher runs, whose k-points may differ, another magnetic order lies only 1.1 meV per Mn or V atom above the one that is given, and has a gap in r²SCAN+U that is about 0.4 eV narrower.", "In its magnetic order, a distortion strains the crystal by up to 0.4%, which is averaged out in the structure that is given."]}, "run_times": {"this_property": ["Our DFT code, r²SCAN+U single point with Bader charges (32 atoms, 180 k-points, spin-polarised): 54 s on 16 vCPUs (AMD EPYC)."]}}